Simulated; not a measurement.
{"formula": "La3Rh4Sn4", "space_group": "Immm", "property": "Bader charges", "method": {"name": "r²SCAN, with Bader's analysis of the density", "program": "our DFT code", "known_error": "In our tests on over 100 crystals, our DFT code's and VASP's mean charges of an element differed by 0.01 e in the median, and by about 0.3 e at most, in perchlorates, where our DFT code's match a calculation with all the electrons."}, "notes": ["Sites are numbered by element in the order of the structure's list, and are given only where an element's atoms differ by 0.05 e or more.", "A Bader charge is not an oxidation state: in a salt it's usually smaller, and in an alloy it also counts how the atoms share the space.", "Our own script averages the atoms' charges, and gives any maximum of the density on a bond between two like atoms of a non-metal or metalloid to those atoms.", "Electrons between the atoms, as in an electride, count as an atom's unless the density has a maximum there.", "The values leave out spin–orbit coupling."], "caution": "The crystal's structure or ground state is in some doubt; see the notes after the results.", "structure": {"cell": {"a": 4.228, "b": 7.743, "c": 15.042}, "sites": [["La", "2a", 0, 0, 0], ["La", "4j", 0.5, 0, 0.3852], ["Rh", "4h", 0, 0.212, 0.5], ["Rh", "4i", 0, 0, 0.2217], ["Sn", "8l", 0, 0.3013, 0.3259]], "relaxed_in": "r²SCAN", "starting_structure": "a calculated one from the Alexandria database"}, "values": {"mean_charges_e": {"La": 1.47, "Rh": -1.18, "Sn": 0.08}, "charges_of_unlike_sites_e": {"La1": 1.54, "La2": 1.43, "Rh1": -1.23, "Rh2": -1.13}, "mean_basin_volumes_Å3": {"La": 21.8, "Rh": 23.5, "Sn": 21.7}}, "ground_state": {"method": "r²SCAN", "program": "our DFT code", "energy_above_hull_meV_per_atom": 44, "magnetic_order": "none"}, "notes_on_the_results": {"notes": ["The remaining notes are on the crystal's structure and ground state.", "Learned potentials relaxed some other structures of this formula and put them higher, and DFT didn't calculate them, so one may still be lower."]}, "run_times": {"this_property": ["Our DFT code, r²SCAN single point with Bader charges (11 atoms, 384 k-points): 56 s on 4 vCPUs (AMD EPYC)."]}}